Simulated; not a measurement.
{"formula": "Mn2Fe", "space_group": "I4/mmm", "property": "Bader charges", "method": {"name": "r²SCAN, with Bader's analysis of the density", "program": "our DFT code", "known_error": "In our tests on over 100 crystals, our DFT code's and VASP's mean charges of an element differed by 0.01 e in the median, and by about 0.3 e at most, in perchlorates, where our DFT code's match a calculation with all the electrons."}, "notes": ["A Bader charge is not an oxidation state: in a salt it's usually smaller, and in an alloy it also counts how the atoms share the space.", "Our own script averages the atoms' charges, and gives any maximum of the density on a bond between two like atoms of a non-metal or metalloid to those atoms.", "Electrons between the atoms, as in an electride, count as an atom's unless the density has a maximum there.", "The remaining notes are on the crystal's structure and ground state.", "r²SCAN puts the magnetic metals Cr, Fe and Co too low in energy beside many of their compounds, so one that has been made can seem unstable, most of all where that element is among its competing phases.", "r²SCAN can give a metal moments that are too large, or that the real one lacks, and can choose the wrong order.", "r²SCAN's large moments on Mn made several metals' volumes over 5% too large in our tests."], "caution": "The crystal's structure or ground state is in some doubt; see the notes after the results.", "values": {"mean_charges_e": {"Mn": 0.12, "Fe": -0.25}, "mean_basin_volumes_Å3": {"Mn": 12.7, "Fe": 13.6}}, "structure": {"cell": {"a": 2.974, "c": 8.809}, "sites": [["Mn", "4e", 0, 0, 0.3323], ["Fe", "2a", 0, 0, 0]], "relaxed_in": "r²SCAN", "starting_structure": "a calculated one from the Alexandria database"}, "ground_state": {"method": "r²SCAN", "program": "our DFT code", "energy_above_hull_meV_per_atom": 50, "magnetic_order": "antiferromagnetic"}, "notes_on_the_results": {"notes": ["The remaining notes are on the crystal's structure and ground state.", "The crystal's relaxation moved far from the starting structure.", "The crystal's relaxation began in space group C2/m with 6 atoms in the primitive cell, and ended within 0.03 Å of the higher symmetry of space group I4/mmm."]}, "run_times": {"this_property": ["Our DFT code, r²SCAN single point with Bader charges (12 atoms, 576 k-points, spin-polarised): 45 s on 16 vCPUs (AMD EPYC)."]}}